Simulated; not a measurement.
{"formula": "Y3GaS6", "space_group": "Cmc2_1", "property": "surface energy and band edges", "of": {"face": "(2 2 1)", "terminations": ["2 S, with S at 0.29 Å beneath it as cut", "S, with S at 0.34 Å, S at 0.65 Å and S at 0.75 Å beneath it as cut"]}, "method": {"name": "r²SCAN on a slab", "program": "dft"}, "notes": ["The cut breaks 10.7 Y–S (2.67 to 3.03 Å) and 0.8 Ga–S (2.28 Å) bonds per nm², for the two new faces together.", "The slab's two sides differ, so its energy and stress are their means, and any pair of numbers is in the order of the terminations.", "The slab is bare and stoichiometric. A learned potential (PET-OMat) chose its cut.", "The remaining notes are on the crystal's structure and ground state.", "The gap in r²SCAN is typically 20 to 30% too narrow, by our tests."], "caution": "Some of these results are doubtful; see the notes after them.", "values": {"mean_surface_energy_J_per_m2": null, "ionisation_energy_eV": null, "electron_affinity_eV": null}, "structure": {"cell": {"a": 10.694, "b": 13.287, "c": 6.451}, "sites": [["Y", "4a", 0, 0.0984, 0], ["Y", "8b", 0.185, 0.4002, 0.0875], ["Ga", "4a", 0, 0.2996, 0.6251], ["S", "4a", 0, 0.2832, 0.2758], ["S", "4a", 0, 0.459, 0.7691], ["S", "8b", 0.1626, 0.03, 0.2928], ["S", "8b", 0.1647, 0.2331, 0.8025]], "relaxed_in": "r²SCAN", "starting_structure": "a calculated one from the Materials Project", "slab": {"atoms": 100, "thickness_A": 17.5, "surface_cell": {"a": 8.53, "b": 15.47, "gamma": 83.2}}}, "ground_state": {"method": "r²SCAN", "program": "dft", "energy_above_hull_meV_per_atom": 0, "magnetic_order": "none"}, "notes_on_the_results": {"notes": ["As cut, the slab has an electric field inside, from a polar cut or from charge that passes between its sides, and it wasn't relaxed. Another termination of this face needn't have one. Such a field tilts a slab's levels, and makes its energy depend on its thickness. So its figures are unreliable, and none is given as a value."], "on_the_method": {"known_error": "None applies, since it gives no value."}}, "run_times": {"this_property": ["The learned potential PET-OMat, first guess at the structure, which DFT may not use (20 atoms): 14 s on 4 vCPUs (Intel Xeon).", "The learned potential PET-OMat, screening and relaxations of candidate slabs, 4 runs (at most 128 atoms): from 67 s (1 face) to 7.2 min (13 faces) on 16 vCPUs, summing to 13 min.", "r²SCAN relaxation in a fixed cell, 8 runs (cell with vacuum): from 19 s (40 atoms, 6 k-points, 4 steps) to 53 s (60 atoms, 6 k-points, 4 steps) on 16 vCPUs, summing to 4.3 min.", "r²SCAN single point, 16 runs: from 12 s (40 atoms, 12 k-points, cell with vacuum) to 8.2 min (200 atoms, 4 k-points, cell with vacuum) on 16 vCPUs, summing to 29 min.", "r²SCAN single point, 8 runs: from 18 s (20 atoms, 32 k-points) to 42 s (40 atoms, 4 k-points, cell with vacuum) on 4 vCPUs, summing to 4.7 min.", "r²SCAN single point (200 atoms, 16 k-points, cell with vacuum): 12 min on 32 vCPUs (AMD EPYC).", "r²SCAN single point with band energies, 4 runs (60 atoms, cell with vacuum): from 41 s (8 k-points, bands at 14 k-points) to 1.8 min (6 k-points, bands at 17 k-points) on 16 vCPUs, summing to 4.6 min.", "r²SCAN single point with band energies, 2 runs (20 atoms, bands at 1 k-point): 8 s (16 k-points) and 12 s (36 k-points) on 4 vCPUs (AMD EPYC).", "HSE06 single point with band energies (20 atoms, 36 k-points, bands at 3 k-points): 22 s on 32 vCPUs (AMD EPYC).", "HSE06 single point, 4 runs (40 atoms, 4 k-points, cell with vacuum): 28 to 92 s each on 16 vCPUs, summing to 3.8 min.", "Together these used 22 vCPU-hours.", "These runs were for 7 cuts of its faces together."]}}